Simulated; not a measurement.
{"formula": "AlTi7N8", "space_group": "Fm-3m", "property": "phonon-limited electrical resistivity", "method": {"name": "An attempt at harmonic phonons and their coupling to the electrons by linear response in r²SCAN, without spin–orbit coupling", "program": "dft", "known_error": "In our tests, several metals that have been made had an imaginary phonon in PBEsol, and of the 48 that didn't, three had one in r²SCAN."}, "values": {"resistivity_300K_microohm_cm": null}, "structure": {"cell": {"a": 8.427}, "sites": [["Al", "4a", 0, 0, 0], ["Ti", "4b", 0.5, 0.5, 0.5], ["Ti", "24d", 0, 0.25, 0.25], ["N", "8c", 0.25, 0.25, 0.25], ["N", "24e", 0.2422, 0, 0]], "relaxed_in": "r²SCAN", "starting_structure": "an ordered model of a disordered alloy, made by putting other elements into a structure from the Materials Project or the Crystallography Open Database and relaxing it with the learned potential PET-OMat"}, "ground_state": {"method": "r²SCAN", "program": "dft", "energy_above_hull_meV_per_atom": 72, "magnetic_order": "none"}, "notes_on_the_results": {"notes": ["No value is given. In r²SCAN it has an imaginary harmonic phonon, of 8.5i meV at q = (1, 0, 0) in the reciprocal axes of the cell that is given. The crystal may distort, or be held by its atoms' own motion, or the functional may be wrong. In that phonon, Ti has 98% of the atoms' mean square displacement. Of the mean square motion between Ti and its nearest neighbours (N), 29% is along the bonds and the rest across them. The run stops at the first phonon past about 2.5i meV, so any that it hadn't reached may be more strongly imaginary."]}, "run_times": {"this_property": ["r²SCAN single point, 2 runs (16 atoms): 6 s (4×4×4 k-mesh) and 12 s (9×9×9 k-mesh) on 4 vCPUs (AMD EPYC).", "r²SCAN relaxation (16 atoms, 7×7×7 k-mesh, 2 steps): 4 s on 16 vCPUs (AMD EPYC).", "r²SCAN DFPT electron–phonon coupling with its ground state, Boltzmann resistivity and Eliashberg equations, stopped early after an imaginary phonon (16 atoms, 6×6×6 k-mesh, 2×2×2 q-mesh): 22 min on 16 vCPUs (AMD EPYC).", "Together these used 6.0 vCPU-hours."]}}